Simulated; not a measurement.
{"material": "amorphous SiO₂/largely crystalline HfO₂ with an oxide layer of 50% Nb and 50% W", "family": "dipole layers between amorphous silica and largely crystalline hafnia", "design": {"dopant": "W", "codopant": "Nb", "share": 50}, "added_cations_1e14_per_cm2": {"Nb": 3.63, "W": 3.63}, "method": "Learned potentials made this structure. NEP89 quenched the two films, and PET-MAD relaxed them, and then, with every mass set to 25 u, melted the middle of the stack at 5000 K, held it at 3200 K for 4.5 ps, cooled it to 1400 K in 9 ps and then to 100 K, and relaxed it. r²SCAN at 500 eV (PAW, Γ point, dipole correction) then relaxed it for up to 12 steps, towards 0.12 eV/Å. Atoms tagged 0 stayed where the potentials put them, and those tagged 2 moved as one body. The undoped stacks' and crystalline oxides' values were calculated beforehand in the DFT code, with the same PAW files. A threshold shift is the vacuum step of a blank, which is the same stack with a layer of HfO₂, less this stack's.", "check_against_measurements": "This method missed its check: for six elements, differences between mean shifts were 0.32 V off, where 0.25 was allowed and predicting no change gives 0.44. That supports a large change's direction, and not its size. The other quantities are unchecked. No measured shift was compared for Nb. No measured shift was compared for W.", "limits": "There is no silicon channel, gate metal or fixed charge, and the layer was put at the interface by hand. The potentials have no explicit long-range electrostatics. PET-MAD's energies favour large dipoles more than r²SCAN's do, so it probably exaggerates differences between layers. The slab's free faces can set its gap. The melt's height is fixed by an assumed volume for each oxide, which the added thickness mostly repeats.", "note": "This is one small glass. Its step scatters from glass to glass by 0.6 to 1.2 V, depending on the layer, so only the mean of many is a prediction. A state's shares are as the DFT code divides it among the atoms, and another division would give other shares.", "zero_of_the_shifts": "The blank only adds HfO₂ to HfO₂, which should shift nothing, yet its vacuum step lies 0.26 ± 0.05 V from that of the stack with no layer, for an unknown cause. So the zero of these shifts is unsure by about that much, and those from the blank were mostly more negative than the measured ones. This layer's mean shift is negative from the blank and positive from the stack with no layer, so the calculation doesn't show which way it moves a threshold.", "threshold_shift_of_all_cells_V": {"mean": -0.251, "standard_error": 0.067, "cells": 125, "mean_from_the_stack_with_no_layer": 0.015}, "r2SCAN": {"vacuum_step_hafnia_less_silica_eV": -0.829, "slab_gap_eV": 2.782, "highest_filled_state_shares": {"Si": 0.0, "O": 0.95, "Hf": 0.03, "W": 0.01, "Nb": 0.0}, "lowest_empty_state_shares": {"Si": 0.01, "O": 0.36, "Hf": 0.02, "W": 0.33, "Nb": 0.28}, "threshold_shift_V": -0.567, "largest_force_left_eV_per_angstrom": 0.098, "dopants": {"Nb": {"effective_coordination_number": 4.48, "oxygen_bond_angstrom": 1.906, "share_of_its_oxygens_on_Si": 0.19, "share_of_its_oxygens_on_Hf": 0.5}, "W": {"effective_coordination_number": 4.54, "oxygen_bond_angstrom": 1.829, "share_of_its_oxygens_on_Si": 0.21, "share_of_its_oxygens_on_Hf": 0.47}}, "Si_O_Si_bridges": 45, "oxygens_on_one_Si": 6, "O_O_bonds": 0}, "structure_from_the_learned_potentials": {"cell_angstrom": [10.5, 10.5, 30.0], "elements": "Si O O Si O O O O O O O O O O Si O O O O Si O Si O Si O O O Si O O Si O Si Si O O O O O Si O O Si Si Si Si Si O O O O O O Si Si O O O Si Si Si Si O O O O O O Si Si O O O O Hf O O Hf Hf O O Hf O O O O O Hf Hf O O Hf Hf O O Hf O O O O O Hf O O O Hf Hf Hf O O Hf O O O Hf O O O O O O O O Hf O Hf Hf Hf Hf O O O O O O O O Hf Hf Hf Hf O O O O W Nb O O W O Nb O O O O Nb W O O O O O W Nb O O O O O O O O O", "tags": "100111110011010010000000101011011001100100010100000110010011110011111001221221222221111112221121211121212221121212221122112211212111221212221111111111111111111111111111111111", "positions_angstrom": [[5.527, 5.379, 9.898], [6.033, 1.217, 6.284], [3.886, 8.082, 8.6], [3.228, 4.674, 11.795], [1.208, 1.498, 12.023], [1.619, 5.074, 11.73], [10.407, 0.834, 9.424], [6.745, 4.428, 10.446], [4.447, 2.524, 8.01], [1.002, 2.716, 5.247], [2.58, 1.848, 14.27], [7.968, 2.296, 11.425], [8.086, 0.843, 7.97], [1.792, 7.696, 9.886], [3.244, 1.565, 8.54], [6.092, 9.52, 7.816], [3.352, 3.097, 12.137], [9.304, 9.105, 8.019], [6.905, 5.936, 6.012], [1.547, 9.244, 5.851], [5.449, 5.414, 8.263], [9.769, 4.477, 8.48], [0.288, 3.91, 7.38], [2.596, 6.413, 5.974], [6.359, 0.433, 12.222], [10.462, 9.365, 5.572], [8.255, 10.321, 10.378], [6.982, 0.121, 6.986], [6.474, 6.445, 13.311], [4.042, 4.906, 10.39], [2.14, 1.703, 5.862], [10.361, 7.053, 11.392], [6.176, 7.495, 12.072], [4.805, 9.402, 8.787], [7.857, 9.764, 5.918], [8.878, 3.407, 9.282], [5.072, 8.605, 12.542], [8.753, 5.523, 7.79], [1.642, 5.239, 5.376], [2.714, 1.71, 12.658], [5.622, 3.816, 6.111], [9.032, 7.354, 5.955], [8.516, 5.862, 6.226], [7.871, 0.706, 11.711], [4.952, 2.414, 6.46], [1.085, 0.759, 10.563], [9.152, 8.893, 6.383], [4.192, 6.049, 5.954], [2.104, 0.169, 5.31], [2.278, 7.878, 5.269], [9.487, 4.816, 5.364], [2.442, 1.482, 9.946], [0.927, 9.709, 11.03], [5.515, 5.344, 6.627], [2.284, 7.912, 8.351], [5.173, 9.727, 10.31], [2.138, 6.531, 7.529], [2.01, 1.713, 7.498], [9.06, 10.492, 8.966], [1.088, 8.135, 11.289], [0.137, 5.457, 11.112], [8.184, 3.713, 10.723], [3.814, 0.082, 8.378], [1.738, 9.137, 7.454], [0.243, 5.226, 9.526], [8.891, 0.4, 12.926], [5.854, 6.825, 10.632], [3.699, 0.437, 12.295], [5.025, 10.102, 11.876], [0.465, 4.179, 5.789], [3.65, 2.209, 5.512], [7.672, 8.186, 12.232], [7.18, 10.081, 24.686], [1.932, 3.07, 24.704], [7.013, 8.106, 20.442], [1.932, 10.074, 24.692], [4.376, 6.566, 24.753], [1.828, 8.305, 20.603], [5.805, 3.07, 23.212], [9.62, 3.073, 24.75], [7.18, 3.077, 24.68], [0.56, 10.075, 23.22], [9.621, 6.577, 24.744], [2.976, 0.778, 16.793], [5.287, 6.429, 15.812], [6.379, 10.093, 17.01], [7.77, 1.274, 15.206], [1.462, 5.341, 17.038], [9.786, 6.625, 19.127], [1.932, 6.577, 24.702], [4.376, 3.064, 24.748], [0.562, 3.076, 23.229], [1.778, 4.913, 20.687], [5.757, 7.671, 18.761], [9.945, 4.824, 22.934], [7.362, 1.348, 20.585], [1.968, 8.322, 22.74], [0.155, 2.332, 18.797], [0.933, 3.114, 21.138], [0.312, 8.363, 19.26], [7.216, 8.324, 22.735], [5.907, 8.234, 16.842], [9.943, 8.326, 22.928], [0.011, 6.725, 17.201], [1.971, 4.827, 22.747], [8.474, 8.325, 24.317], [3.224, 1.317, 24.325], [7.31, 4.76, 20.508], [2.955, 8.966, 19.047], [7.218, 4.832, 22.731], [1.351, 1.363, 20.181], [4.375, 10.067, 24.75], [0.585, 6.617, 21.043], [9.621, 10.075, 24.743], [8.471, 1.325, 24.314], [7.215, 1.325, 22.728], [9.652, 8.901, 14.268], [5.847, 6.536, 21.066], [9.944, 1.328, 22.93], [4.688, 1.318, 22.929], [6.441, 9.988, 21.01], [3.205, 1.559, 19.777], [4.694, 4.821, 22.938], [3.224, 8.316, 24.326], [3.451, 4.305, 19.9], [4.423, 6.144, 19.326], [8.472, 4.824, 24.317], [6.398, 1.515, 16.801], [5.806, 10.07, 23.218], [8.364, 6.546, 20.682], [1.381, 8.856, 15.892], [8.359, 8.296, 18.804], [1.968, 1.329, 22.74], [4.692, 8.318, 22.935], [5.982, 2.984, 21.099], [7.182, 6.576, 24.696], [0.605, 4.963, 19.018], [0.562, 6.575, 23.226], [5.811, 6.571, 23.223], [3.227, 4.818, 24.33], [4.712, 2.799, 19.389], [8.92, 0.35, 19.682], [3.086, 6.693, 20.714], [0.98, 10.113, 21.124], [8.46, 3.095, 20.246], [5.207, 5.244, 14.475], [0.883, 7.573, 14.569], [7.43, 7.898, 15.462], [2.257, 3.4, 16.782], [3.446, 2.359, 15.856], [0.057, 1.325, 15.003], [9.683, 9.777, 18.402], [9.807, 6.404, 14.162], [3.062, 6.142, 17.893], [8.473, 5.048, 18.659], [10.202, 4.062, 16.72], [8.313, 7.502, 13.938], [9.415, 3.46, 18.174], [4.035, 8.769, 16.518], [6.542, 4.183, 14.62], [6.235, 1.468, 18.971], [5.84, 4.676, 19.129], [9.231, 10.04, 16.604], [9.209, 0.326, 14.808], [2.542, 9.543, 17.293], [8.137, 2.466, 17.468], [9.273, 4.643, 11.567], [1.649, 8.006, 12.856], [0.938, 0.041, 18.326], [4.749, 2.755, 17.368], [1.854, 6.175, 15.164], [4.076, 5.528, 12.896], [5.06, 1.629, 15.271], [3.947, 4.07, 15.053]]}, "structure_after_r2SCAN": {"cell_angstrom": [10.5, 10.5, 30.0], "elements": "Si O O Si O O O O O O O O O O Si O O O O Si O Si O Si O O O Si O O Si O Si Si O O O O O Si O O Si Si Si Si Si O O O O O O Si Si O O O Si Si Si Si O O O O O O Si Si O O O O Hf O O Hf Hf O O Hf O O O O O Hf Hf O O Hf Hf O O Hf O O O O O Hf O O O Hf Hf Hf O O Hf O O O Hf O O O O O O O O Hf O Hf Hf Hf Hf O O O O O O O O Hf Hf Hf Hf O O O O W Nb O O W O Nb O O O O Nb W O O O O O W Nb O O O O O O O O O", "tags": "100111110011010010000000101011011001100100010100000110010011110011111001221221222221111112221121211121212221121212221122112211212111221212221111111111111111111111111111111111", "positions_angstrom": [[5.468, 5.319, 9.885], [6.033, 1.217, 6.284], [3.886, 8.082, 8.6], [3.156, 4.592, 11.729], [1.144, 1.449, 11.965], [1.561, 5.015, 11.713], [10.368, 0.829, 9.398], [6.687, 4.37, 10.433], [4.447, 2.524, 8.01], [1.002, 2.716, 5.247], [2.462, 1.694, 14.172], [7.929, 2.241, 11.37], [8.086, 0.843, 7.97], [1.785, 7.659, 9.872], [3.244, 1.565, 8.54], [6.092, 9.52, 7.816], [3.291, 3.022, 12.081], [9.304, 9.105, 8.019], [6.905, 5.936, 6.012], [1.547, 9.244, 5.851], [5.449, 5.414, 8.263], [9.769, 4.477, 8.48], [0.288, 3.91, 7.38], [2.596, 6.413, 5.974], [6.355, 0.369, 12.226], [10.462, 9.365, 5.572], [8.199, 10.265, 10.327], [6.982, 0.121, 6.986], [6.379, 6.324, 13.244], [3.977, 4.808, 10.325], [2.14, 1.703, 5.862], [10.307, 7.027, 11.333], [6.096, 7.417, 12.047], [4.805, 9.402, 8.787], [7.857, 9.764, 5.918], [8.856, 3.4, 9.252], [5.028, 8.554, 12.54], [8.753, 5.523, 7.79], [1.642, 5.239, 5.376], [2.658, 1.627, 12.572], [5.622, 3.816, 6.111], [9.032, 7.354, 5.955], [8.516, 5.862, 6.226], [7.847, 0.649, 11.66], [4.952, 2.414, 6.46], [1.048, 0.717, 10.513], [9.152, 8.893, 6.383], [4.192, 6.049, 5.954], [2.104, 0.169, 5.31], [2.278, 7.878, 5.269], [9.487, 4.816, 5.364], [2.413, 1.455, 9.926], [0.883, 9.666, 10.967], [5.515, 5.344, 6.627], [2.284, 7.912, 8.351], [5.194, 9.689, 10.305], [2.138, 6.531, 7.529], [2.01, 1.713, 7.498], [9.038, 10.472, 8.953], [1.05, 8.096, 11.254], [0.086, 5.425, 11.103], [8.138, 3.67, 10.687], [3.814, 0.082, 8.378], [1.738, 9.137, 7.454], [0.238, 5.207, 9.523], [8.948, 0.289, 12.78], [5.744, 6.766, 10.611], [3.669, 0.379, 12.216], [5.014, 10.05, 11.869], [0.465, 4.179, 5.789], [3.65, 2.209, 5.512], [7.607, 8.062, 12.171], [7.015, 9.781, 24.412], [1.768, 2.77, 24.429], [6.892, 7.827, 20.207], [1.768, 9.775, 24.417], [4.211, 6.267, 24.478], [1.715, 8.002, 20.343], [5.64, 2.77, 22.938], [9.455, 2.774, 24.475], [7.015, 2.778, 24.405], [0.395, 9.776, 22.945], [9.457, 6.278, 24.469], [2.943, 0.524, 16.66], [5.269, 6.117, 15.752], [6.323, 9.827, 16.797], [7.681, 0.994, 14.998], [1.338, 5.075, 16.78], [9.646, 6.356, 18.855], [1.767, 6.278, 24.428], [4.211, 2.765, 24.473], [0.397, 2.777, 22.954], [1.63, 4.624, 20.41], [5.659, 7.399, 18.54], [9.78, 4.525, 22.66], [7.238, 1.058, 20.326], [1.804, 8.023, 22.465], [0.037, 2.048, 18.572], [0.783, 2.843, 20.88], [0.324, 8.03, 18.858], [7.052, 8.025, 22.46], [5.818, 7.981, 16.651], [9.778, 8.026, 22.654], [-0.148, 6.414, 16.888], [1.807, 4.528, 22.472], [8.31, 8.026, 24.042], [3.059, 1.018, 24.05], [7.182, 4.476, 20.239], [2.961, 8.716, 18.906], [7.053, 4.533, 22.456], [1.23, 1.076, 19.987], [4.21, 9.768, 24.476], [0.431, 6.338, 20.75], [9.456, 9.776, 24.468], [8.306, 1.025, 24.039], [7.05, 1.026, 22.454], [9.578, 8.704, 14.136], [5.707, 6.257, 20.807], [9.779, 1.029, 22.655], [4.524, 1.019, 22.654], [6.298, 9.703, 20.743], [3.083, 1.288, 19.582], [4.529, 4.522, 22.663], [3.059, 8.017, 24.051], [3.306, 4.036, 19.606], [4.287, 5.875, 19.097], [8.307, 4.525, 24.042], [6.313, 1.241, 16.574], [5.641, 9.771, 22.943], [8.232, 6.253, 20.422], [1.274, 8.622, 15.823], [8.305, 8.058, 18.619], [1.803, 1.03, 22.466], [4.527, 8.019, 22.66], [5.836, 2.696, 20.835], [7.017, 6.277, 24.421], [0.448, 4.67, 18.747], [0.398, 6.276, 22.951], [5.646, 6.272, 22.948], [3.062, 4.519, 24.056], [4.581, 2.524, 19.168], [8.841, 0.08, 19.508], [2.949, 6.382, 20.501], [0.8, 9.781, 20.852], [8.317, 2.812, 19.992], [5.149, 5.007, 14.354], [0.821, 7.369, 14.476], [7.424, 7.627, 15.382], [2.187, 3.151, 16.663], [3.377, 2.117, 15.738], [-0.008, 1.148, 14.921], [9.64, 9.527, 18.226], [9.78, 6.204, 13.988], [2.865, 5.945, 17.701], [8.352, 4.773, 18.391], [10.102, 3.756, 16.447], [8.257, 7.268, 13.828], [9.329, 3.193, 17.924], [3.947, 8.511, 16.313], [6.498, 3.956, 14.381], [6.098, 1.172, 18.725], [5.705, 4.413, 18.885], [9.171, 9.839, 16.459], [9.18, 0.116, 14.66], [2.496, 9.286, 17.172], [8.026, 2.198, 17.247], [9.216, 4.611, 11.533], [1.614, 7.933, 12.801], [0.898, -0.197, 18.179], [4.699, 2.541, 17.15], [1.828, 5.958, 14.958], [4.017, 5.43, 12.82], [4.953, 1.361, 15.059], [3.885, 3.838, 14.903]]}, "run_times": ["melt and quench of 2 cells with the learned potential PET-MAD, 64 runs (174 atoms): 2,181 to 5,642 s each on 4 vCPUs (AMD EPYC, Intel Xeon).", "r²SCAN relaxation, 128 runs (174 atoms): 111 to 949 s each on 16 vCPUs (AMD EPYC, Intel Xeon).", "HSE06 single point, 4 runs (174 atoms): 442 to 530 s each on 16 vCPUs (AMD EPYC)."]}